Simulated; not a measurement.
{"formula": "RbLaCdO3", "space_group": "P2_1/m", "property": "effective masses", "method": {"name": "r²SCAN without spin–orbit coupling or phonons, as the bare bands' conductivity masses, averaged over each edge's carriers at 300 K", "program": "The DFT code and BoltzTraP2 26.3.1", "known_error": "We have no test on bands as narrow as its holes', whose masses depend strongly on the functional, and whose real carriers often hop as small polarons, while in our tests the electrons' masses of 12 semiconductors were 8% off HSE06's."}, "notes": ["A carrier's mass is the harmonic mean over directions.", "The distance to the next band is the least at one k-point, among the states within 0.1 eV of the edge.", "Coordinates of k are in the reciprocal axes of the conventional cell.", "The remaining notes are on the crystal's structure and ground state.", "The gap in r²SCAN is typically 20 to 30% too narrow, by our tests."], "structure": {"cell": {"a": 6.808, "b": 3.798, "c": 9.468, "beta": 103.21}, "sites": [["Rb", "2e", 0.1327, 0.25, 0.1846], ["La", "2e", 0.3781, 0.25, 0.8373], ["Cd", "2e", 0.8104, 0.25, 0.4585], ["O", "2e", 0.0492, 0.25, 0.6451], ["O", "2e", 0.5439, 0.25, 0.299], ["O", "2e", 0.6903, 0.25, 0.0131]], "relaxed_in": "r²SCAN", "starting_structure": "a calculated one from the Alexandria database"}, "values": {"electron_mass_mₑ": 0.65, "electron_masses_by_direction_mₑ": {"at 25° from [101]": 0.54, "along b": 0.71, "at 6° from [10−1]": 0.72}, "electron_density_of_states_mass_mₑ": 0.63, "effective_density_of_conduction_states_at_300_K_per_cm3": 1.2e+19, "conduction_bottom_at": "Γ", "distance_to_the_next_conduction_band_eV": 1.66, "hole_mass_mₑ": 5.8, "hole_masses_by_direction_mₑ": {"at 21° from [101]": 3.8, "along b": 5.6, "at 2° from [10−1]": 13}, "hole_density_of_states_mass_mₑ": 13, "effective_density_of_valence_states_at_300_K_per_cm3": 1.2e+21, "valence_top_at": "near k = (0.36, 0.34, −0.1)", "distance_to_the_next_valence_band_eV": 0.0}, "ground_state": {"method": "r²SCAN", "program": "dft", "energy_above_hull_meV_per_atom": 88, "magnetic_order": "none"}, "run_times": {"this_property": ["r²SCAN single point with band energies, 2 runs (12 atoms, 36 k-points): 9 s (bands at 1 k-point) and 29 s (bands at 70 k-points) on 4 vCPUs (Intel Xeon).", "r²SCAN single point with band energies, 4 runs (12 atoms, 36 k-points): from 11 s (bands at 279 k-points) to 18 s (bands at 320 k-points) on 16 vCPUs (Intel Xeon), summing to 56 s.", "BoltzTraP2, band interpolation and Boltzmann transport (12 atoms, 7 bands, 564 irreducible k-points): 11 s on 4 vCPUs (AMD EPYC).", "Together these used 18 vCPU-minutes."]}}